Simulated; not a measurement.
{"formula": "MgMoN2", "space_group": "P6_3/mmc", "property": "doping limits", "method": {"name": "r²SCAN supercells of the charged native defects, at one k-point, corrected for their size, and set against HSE06's band edges", "program": "VASP 6.6.1, with our DFT code for the band edges and the permittivity, and pydefect 0.10.1 for the correction", "known_error": "Where two crystals' limits differed by 0.75 eV or more, the one with the lower value had reached the higher measured carrier density in 26 of 26 p-type pairs, mostly against three oxides, and 36 of 47 n-type ones, and in wide gaps the limits can be too hopeful by 0.7 eV or more."}, "notes": ["The limits are from vacancies of Mg, Mo and N; interstitial Mg, Mo and N; the antisites N on Mg, N on Mo, Mg on N, Mo on N, Mo on Mg and Mg on Mo. Net charges are in brackets, with any spin. With its electrons paired, each is taken at its usual charges, or, if it has none, at growing charges of both signs, up to one that is too great for it, and beyond 4 only as far as its ions' full charges lead. Unpaired electrons are tried where one of those states has a level for them. A listed state needn't be the defect's stable one anywhere in the gap, and at a high charge may include carriers that the host traps beside it. The supercell has 96 atoms, and its images lie 10.1 Å apart. There, at one mean-value k-point, away from Γ, VASP relaxed 109 defect structures with PBEsol, and then, with r²SCAN, each defect's best at each charge that it held. A relaxation stops, often at its first step in the second functional, once it is predicted to gain under 4 meV more in the first or 8 meV in the second, and that gain is counted. One that runs out of steps may have up to 50 meV left. The size correction (after Kumagai and Oba) uses a static permittivity of 11.0 to 17.3 by axis.", "A limit is the Fermi level at which the first of these native defects costs nothing, and says nothing of whether a dopant dissolves or is shallow."], "values": {"host_band_gap_eV": 1.24, "p_type_limit_above_valence_band_eV": -1.75, "n_type_limit_below_conduction_band_eV": -0.32, "growth_for_these_limits": "the best for each doping"}, "structure": {"cell": {"a": 2.909, "c": 10.527}, "sites": [["Mg", "2a", 0, 0, 0], ["Mo", "2c", "1/3", "2/3", 0.25], ["N", "4f", "1/3", "2/3", 0.6275]], "relaxed_in": "r²SCAN", "starting_structure": "a measured one from the Crystallography Open Database"}, "ground_state": {"method": "r²SCAN", "program": "our DFT code", "energy_above_hull_meV_per_atom": 0, "magnetic_order": "none"}, "notes_on_the_results": {"notes": ["Aligned by the mean electrostatic potential, HSE06's valence-band top lies 0.35 eV below r²SCAN's, and its conduction-band bottom 0.05 eV above r²SCAN's, whose gap is 0.84 eV with the supercell's settings. The chemical potentials are bounded by the crystal's competing phases, calculated in our DFT code with r²SCAN at 0 K, and by N₂ at 1000 K and 1 bar, with free energies from CODATA and the NIST-JANAF tables. Any lower form of its own formula is ignored.", "p-type limit: −1.75 eV, counted from the valence-band top into the gap, and so inside the band. Only with the Fermi level there would Mo on Mg (3+, spin 1/2) cost nothing. This is in the growth that favours p-type doping most, with chemical potentials, counted from the elements at 0 K, of −0.85 eV for Mg, −1.35 eV for Mo and −1.03 eV for N, in equilibrium with N₂ gas at 1000 K and 1 bar and solid Mg₃N₂ from the Materials Project.", "In that growth, with the Fermi level at the valence-band top, the formation energies, in the order in which the donors would pin it, are 5.25 eV for Mo on Mg (3+, spin 1/2), 4.35 eV for Mo on Mg (2+, spin 1), 2.29 eV for the N vacancy (+), 10.68 eV for Mg on N (3+), 14.90 eV for interstitial Mo (4+), 4.15 eV for Mo on Mg (+, spin 3/2), 8.79 eV for interstitial Mg (2+), 13.98 eV for interstitial Mo (3+, spin 1/2), 10.22 eV for Mg on N (2+, spin 1/2), 6.12 eV for interstitial N (+), 14.59 eV for interstitial Mo (2+, spin 1), 9.85 eV for interstitial Mg (+, spin 1/2), 10.11 eV for Mg on N (+, spin 1), 10.12 eV for N on Mg (+), 12.43 eV for Mo on N (+) and 14.62 eV for interstitial Mo (+, spin 1/2). Where a defect costs more at a greater charge, by these energies it never takes that charge with the Fermi level in the gap. Mo on Mg (3+, spin 1/2) has 6 N at 2.12 to 2.15 Å, where Mg had 6 N at 2.15 Å.", "n-type limit: −0.32 eV, counted from the conduction-band bottom into the gap, and so inside the band. Only with the Fermi level there would the Mg vacancy (2−) cost nothing. This is in the growth that favours n-type doping most, with chemical potentials, counted from the elements at 0 K, of −0.17 eV for Mg, 0.00 eV for Mo and −2.05 eV for N, in equilibrium with elemental Mo and solid Mg₃N₂ from the Materials Project.", "In that growth, with the Fermi level at the conduction-band bottom, the formation energies, in the order in which the acceptors would pin it, are 0.64 eV for the Mg vacancy (2−), 1.06 eV for Mg on Mo (3−, spin 1/2), 1.22 eV for Mg on Mo (2−), 1.24 eV for the N vacancy (2−, spin 1/2), 1.87 eV for the N vacancy (3−), 0.95 eV for the N vacancy (−, spin 1), 5.59 eV for the Mo vacancy (5−, spin 1/2), 4.77 eV for the Mo vacancy (4−), 4.68 eV for the Mo vacancy (3−, spin 1/2), 2.14 eV for Mg on Mo (−, spin 1/2), 11.63 eV for N on Mo (5−), 7.29 eV for N on Mg (3−), 10.56 eV for N on Mo (4−, spin 1/2), 9.45 eV for Mg on N (3−), 9.66 eV for N on Mo (3−), 10.20 eV for interstitial N (3−), 10.65 eV for Mo on N (3−), 7.55 eV for N on Mg (2−, spin 1/2), 8.91 eV for Mg on N (2−, spin 1/2), 9.71 eV for N on Mo (2−, spin 1/2), 9.99 eV for interstitial N (2−, spin 1/2), 10.17 eV for Mo on N (2−, spin 1/2), 6.16 eV for interstitial N (−), 8.62 eV for Mg on N (−), 8.76 eV for N on Mg (−, spin 1), 10.00 eV for N on Mo (−) and 10.25 eV for Mo on N (−). Where a defect costs more at a greater charge, by these energies it never takes that charge with the Fermi level in the gap. Around the Mg vacancy (2−), its 6 nearest N (at first 2.15 Å away) move about 0.05 Å outwards.", "The N vacancy (3+), the N vacancy (2+), interstitial N (3+), interstitial N (2+), N on Mg (3+), N on Mg (2+), N on Mo (+), Mg on N (5+), Mg on N (4+), Mo on N (3+) and Mo on N (2+) are left out, since each doesn't hold that charge here, and takes electrons from the valence band or from distant atoms. N on Mg (5−), N on Mg (4−), N on Mo (7−) and N on Mo (6−) are left out, since each doesn't hold that charge here, and gives electrons to the conduction band or to distant atoms. Whether a defect holds a charge was tested only in PBEsol or r²SCAN, so a state that is left out might be held with the Fermi level between r²SCAN's band edge and HSE06's. The p-type limit lies beyond r²SCAN's own band edge, so such a state could pin the Fermi level sooner. A hole or an electron in a wide orbital that is made of a band's own states is taken to move with that band's edge from r²SCAN to HSE06. The formation energies above include that change, which is 0.05 eV for interstitial Mg (+, spin 1/2), 0.71 eV for N on Mg (+), 0.35 eV for Mo on Mg (3+, spin 1/2), 0.35 eV for N on Mg (−, spin 1), 0.10 eV for Mg on N (3−), 0.05 eV for Mg on N (2−, spin 1/2) and 0.10 eV for Mo on N (3−). Far inside a band, a charge state that wasn't calculated can form first. So may one that the defect doesn't hold at the band's edge. Such a limit can therefore be too hopeful, by up to about 1 eV.", "The remaining notes are on the crystal's structure and ground state.", "At its size, the gap in r²SCAN is typically 20 to 40% too narrow, by our tests, and can be under half the real one."]}, "run_times": {"this_property": ["Our DFT code, r²SCAN single point (8 atoms, 192 k-points): 4 s on 4 vCPUs (AMD EPYC).", "Our DFT code, HSE06 single point with band energies (8 atoms, 243 k-points, bands at 1 k-point): 13 s on 16 vCPUs (AMD EPYC).", "Our DFT code, HSE06 single point (8 atoms, 243 k-points): 11 s on 16 vCPUs (AMD EPYC).", "Our DFT code, r²SCAN single point with band energies (8 atoms, 300 k-points, bands at 4 k-points): 5 s on 4 vCPUs (AMD EPYC).", "Our DFT code, r²SCAN DFPT Γ-point phonons, permittivity and Born charges with their ground state (8 atoms, 243 k-points, 243-point k-mesh for the density and further k-points of its own for the field's response): 12 s on 16 vCPUs (AMD EPYC).", "pydefect, finite-size charge corrections, 160 runs: 2 to 4 s each on 4 vCPUs, summing to 6.1 min.", "Its runs, timed or not, include those on the perfect crystal, and any on an element, but not those behind its hull of competing phases."]}}